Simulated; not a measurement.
{"formula": "TaNiB2", "space_group": "Pnma", "property": "relaxed structure and formation energy", "method": {"name": "r²SCAN", "program": "dft", "known_error": "On alloys and other crystals with few anions or none in our tests, it missed measured formation enthalpies by 0.05 eV per atom and volumes by 1.5% on average. Its competing phases and elements may have used one too. Put on one zero, their energies agreed within 0.13 meV per atom in nine of ten, but about one magnetic run in fifty ended in another state."}, "notes": ["The values with spin–orbit coupling rest on a further run, with no atom moved. All the others leave it out.", "The hull is built from a list of measured and predicted phases of these elements, in the same method. Most of those were relaxed by a learned potential and then loosely by DFT, which in a few left the potential's cell as it was.", "In our tests the cohesive energies of 22 transition metals missed by 0.4 eV per atom on average, and a compound carries its elements' errors in proportion.", "The states at the Fermi level are averaged over about 0.1 eV.", "A label such as B1 counts that element's sites, in the structure's order.", "The formation energy is relative to bcc Ta, ferromagnetic fcc Ni and α-rhombohedral B.", "Our list of phases has no other structure of this formula, so none was compared."], "values": {"formation_energy_eV_per_atom": -0.674, "energy_above_hull_meV_per_atom": 0, "cohesive_energy_eV_per_atom": 6.92, "band_gap_eV": 0.0, "states_at_fermi_level_per_eV_per_atom": 0.21, "unenhanced_sommerfeld_coefficient_mJ_per_K2_per_mol_of_atoms": 0.48, "density_g_per_cm3": 11.46, "volume_Å3_per_atom": 9.47, "magnetic_order": "none", "formation_energy_with_spin_orbit_eV_per_atom": -0.671, "band_gap_with_spin_orbit_eV": 0.0, "states_at_fermi_level_with_spin_orbit_per_eV_per_atom": 0.21, "dimensions_of_bonding": 3, "is_polar": false, "nearest_neighbours_Å": {"B–B": 1.8, "Ni–B": 2.02, "Ta–B": 2.39}, "neighbours": {"Ta": "9 B at 2.39 to 2.53 Å, 5 Ni (4 at 2.69 and 1 at 2.99 Å) and 4 Ta (2 at 3.10 and 2 at 3.11 Å)", "Ni": "5 B at 2.02 to 2.15 Å, 2 Ni at 2.44 Å and 5 Ta (4 at 2.69 and 1 at 2.99 Å)", "B1": "2 B at 1.80 Å (119° apart), 2 Ni at 2.02 and 2.03 Å and 5 Ta (2 at 2.41, 1 at 2.46 and 2 at 2.53 Å)", "B2": "2 B at 1.80 Å (119° apart), 3 Ni (1 at 2.12 and 2 at 2.15 Å) and 4 Ta (1 at 2.39, 2 at 2.42 and 1 at 2.46 Å)"}, "lowest_mixture_of_other_formulas": [{"formula": "TaNi2B2", "space_group": "I4/mmm", "share_of_atoms": 0.625, "formation_energy_eV_per_atom": -0.553, "structure_is_from": "Alexandria"}, {"formula": "Ta5B12", "space_group": "R-3m", "share_of_atoms": 0.266, "formation_energy_eV_per_atom": -0.711, "structure_is_from": "our own calculations"}, {"formula": "Ta3B4", "space_group": "Immm", "share_of_atoms": 0.109, "formation_energy_eV_per_atom": -0.827, "structure_is_from": "the Materials Project"}], "energy_above_that_mixture_meV_per_atom": -49}, "measured": ["Measured at an unlisted temperature: a = 6.041 Å, b = 3.104 Å and c = 8.171 Å (Monatshefte für Chemie 109, 919, 1978; COD 1510787). The relaxed volume is 1.2% smaller. In the measured cell, the relaxed fractional coordinates put every atom within 0.17 Å of its measured place.", "Measured on NiTaB2 (phase not stated): density 10.1 g/cm³.", "Measured: volume 9.58 Å³/atom (diffraction)."], "structure": {"cell": {"a": 5.992, "b": 3.108, "c": 8.132}, "sites": [["Ta", "4c", 0.133, 0.25, 0.1327], ["Ni", "4c", 0.0005, 0.25, 0.6159], ["B", "4c", 0.1715, 0.25, 0.8318], ["B", "4c", 0.241, 0.25, 0.4243]], "relaxed_in": "r²SCAN", "before_relaxation": {"source": "a measured one from the Crystallography Open Database", "space_group": "Pnma", "cell": {"a": 6.041, "b": 3.104, "c": 8.171}, "sites": [["Ta", "4c", 0.135, 0.25, 0.13], ["Ni", "4c", 0.008, 0.25, 0.618], ["B", "4c", 0.175, 0.25, 0.84], ["B", "4c", 0.242, 0.25, 0.404]]}}, "notes_on_the_results": {"notes": ["DFT reaches this structure both by itself and after a learned potential has taken the relaxation's first steps. No distortion of lower symmetry was looked for, except any that an order of spins or orbitals brings, so the crystal may be unstable against one.", "The relaxed crystal is itself among the listed phases, one from the Materials Project, and the Materials Project or the COD lists a sample in its space group.", "No lower state came from starting with parallel spins.", "Its electrons could fill whole bands, but these overlap the next by at least 1.17 eV."]}, "run_times": {"relaxation_and_ground_state": ["r²SCAN single point, 6 runs (16 atoms): from 11 s (60 k-points, spin-polarised) to 42 s (192 k-points, spin-polarised, light settings) on 4 vCPUs, summing to 2.2 min.", "r²SCAN relaxation, 2 runs (16 atoms): 13 s (120 k-points, 6 steps) and 17 s (270 k-points, 5 steps) on 4 vCPUs (AMD EPYC).", "r²SCAN single point with band energies (16 atoms, 300 k-points, bands at 260 k-points): 30 s on 4 vCPUs (Intel Xeon 6975P-C).", "r²SCAN single point with density of states (16 atoms, 180 k-points, 1,440-point k-mesh for the density of states): 18 s on 4 vCPUs (AMD EPYC).", "r²SCAN+SOC single point with density of states (16 atoms, 180 k-points, 1,440-point k-mesh for the density of states): 4 s on one H100 GPU.", "Together these used 14 vCPU-minutes and 4 s of an H100."]}}